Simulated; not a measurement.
{"formula": "Tl2Ac2PaS6", "space_group": "C2/m", "property": "magnetic ground state among collinear orders", "method": {"name": "r²SCAN+rVV10", "program": "dft", "known_error": "On compounds of Ce, Yb and the actinides in our tests, it told rightly whether a magnet has a net moment or is an antiferromagnet in 29 of 41, and gave moments to 30 of 43 that have no magnetic order."}, "notes": ["The moments are spins alone, and a site's is that within a sphere whose radius is about 0.4 of its atom's shortest bond.", "The values with spin–orbit coupling rest on a further run, with no atom moved and the spins started along c. All the others leave it out.", "Few compounds of Pa have been made, so a missing competing phase is likelier than usual.", "A partly filled 5f shell has several states in r²SCAN, and a calculation can end in one that is up to 0.1 eV per atom above the lowest, with another gap and another ranking of the magnetic orders.", "The moments on protactinium are the spins alone, without the orbital moment, which opposes the spin and is usually as large or larger. The real moments on protactinium, and their order, may be quite different, or they may vanish.", "r²SCAN puts the filled 5f levels of protactinium too high and the empty ones too low, so the real gap may be much wider than r²SCAN's.", "With spin–orbit coupling a gap in r²SCAN+rVV10 is usually too narrow, so it needn't be nearer the real one than the gap without."], "caution": "Some of these results are doubtful; see the notes after them.", "structure": {"cell": {"a": 7.514, "b": 12.873, "c": 7.669, "beta": 108.98}, "sites": [["Tl", "4g", 0, 0.1677, 0], ["Ac", "4h", 0, 0.3347, 0.5], ["Pa", "2c", 0, 0, 0.5], ["S", "4i", 0.2338, 0, 0.2891], ["S", "8j", 0.2221, 0.1564, 0.7038]], "relaxed_in": "r²SCAN+rVV10", "starting_structure": "a calculated one from the Alexandria database"}, "values": {"magnetic_order": "ferromagnetic", "kind_of_order_is_decided_in_this_method": false, "net_moment_μB_per_formula_unit": 1.0, "magnetisation_T": 0.033, "site_moments_μB": {"Pa": 0.9}, "with_spin_orbit": {"sizes_of_spin_moments_μB": {"Pa": 0.82}, "net_spin_moment_μB_per_formula_unit": 0.93}, "without_it_on_the_same_k_points": {"sizes_of_spin_moments_μB": {"Pa": 0.9}, "net_spin_moment_μB_per_formula_unit": 1.0}, "list_of_orders": [{"order": "spins opposed in none of the Pa–Pa pairs at 7.45 Å and all at 7.67 Å", "energy_meV_per_magnetic_atom": -0.1}, {"order": "parallel spins", "energy_meV_per_magnetic_atom": 0}, {"order": "spins opposed in half of the Pa–Pa pairs at 7.45 Å and none at 7.67 Å", "energy_meV_per_magnetic_atom": 1.8}, {"order": "spins opposed in half of the Pa–Pa pairs at 7.45 Å and all at 7.67 Å", "energy_meV_per_magnetic_atom": 1.8}, {"order": "spins opposed in all of the Pa–Pa pairs at 7.45 Å and all at 7.67 Å", "energy_meV_per_magnetic_atom": 2.3}]}, "ground_state": {"method": "r²SCAN+rVV10", "program": "dft", "energy_above_hull_meV_per_atom": 120}, "notes_on_the_results": {"notes": ["By their coarse meshes of k-points, the list's energies can be several meV off.", "The magnetic order is undecided, since the lowest states are too close to rank with confidence. One of them has opposed spins and no net moment, and the values are for another.", "No state is clearly lower than this one, of those found from seven collinear starts. The list's distances and energies, per Pa, are from rougher runs with fewer k-points, on the structure relaxed from parallel spins. With the full k-points, and relaxed only where that promised a gain, the best other state lies 0.1 meV per Pa lower. That is so slight that parallel spins are shown by convention. The list leaves out further states, from +2.3 up."]}}